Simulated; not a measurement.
{"formula": "C10H9N3O2", "space_group": "P2_1", "property": "spin–orbit splittings at the band edges", "method": {"name": "r²SCAN with spin–orbit coupling", "program": "dft", "known_error": "In our tests on 11 semiconductors with no atom heavier than tellurium, r²SCAN's split-off energies were typically 5% under the measured ones (in Carrier and Wei, arXiv:cond-mat/0403409), while its gaps are usually too narrow, and its spin splittings have had only one test against measurement (Sakano et al., arXiv:1205.3005)."}, "notes": ["The bands, and so the gap, were made self-consistent with spin–orbit coupling, with no atom moved.", "Coordinates of k are in the reciprocal axes of the conventional cell.", "The remaining notes are on the crystal's structure and ground state.", "In a crystal of molecules, the gap in r²SCAN+rVV10 was typically 35 to 45% narrower than by G₀W₀ in our tests."], "structure": {"cell": {"a": 4.134, "b": 18.96, "c": 5.732, "beta": 95.37}, "sites": [["C", "2a", -0.0317, 0.0015, 0.4916], ["C", "2a", 0.0993, 0.3229, 0.7328], ["C", "2a", 0.0598, 0.1128, 0.1873], ["C", "2a", 0.1333, 0.5558, 0.8882], ["C", "2a", 0.0978, 0.8117, 0.942], ["C", "2a", 0.1801, 0.5, 0.7372], ["C", "2a", 0.1623, 0.0582, 0.5669], ["C", "2a", 0.2089, 0.1142, 0.4156], ["C", "2a", 0.3895, 0.4381, 0.818], ["C", "2a", 0.4133, 0.1757, 0.4938], ["H", "2a", 0.0702, 0.4587, 0.388], ["H", "2a", 0.0982, 0.1564, 0.0707], ["H", "2a", 0.1738, 0.3152, 0.5587], ["H", "2a", 0.2503, 0.5555, 0.0654], ["H", "2a", 0.2319, 0.7901, 0.8055], ["H", "2a", 0.274, 0.0602, 0.7451], ["H", "2a", 0.305, 0.7131, 0.2481], ["H", "2a", 0.548, 0.4506, 0.9751], ["H", "2a", 0.5399, 0.4216, 0.681], ["O", "2a", 0.4428, 0.6693, 0.2917], ["O", "2a", 0.4416, 0.2277, 0.3703], ["N", "2a", 0.0718, 0.3708, 0.0816], ["N", "2a", 0.0887, 0.7805, 0.1544], ["N", "2a", 0.1972, 0.3768, 0.8723]], "relaxed_in": "r²SCAN+rVV10", "starting_structure": "a measured one from the Crystallography Open Database"}, "values": {"r²SCAN_gap_without_the_coupling_eV": 3.92, "r²SCAN_gap_with_the_coupling_eV": 3.92, "valence_top_at": "zone-boundary point k = (0, 0, 0.5)", "conduction_bottom_at": "zone-boundary point k = (0, 0, 0.5)", "valence_spin_splitting_meV": 0, "conduction_spin_splitting_meV": 0, "conduction_spin_splitting_coefficient_α_eV_Å": "under 0.05"}, "ground_state": {"method": "r²SCAN+rVV10", "program": "dft", "energy_above_hull_meV_per_atom": 220, "magnetic_order": "none"}, "notes_on_the_results": {"notes": ["Without the coupling, neither edge is a threefold level that lies clear of the other bands, so no split-off energy is given.", "Spins at the valence edge: the band's two branches lie within 1 meV of each other. At the zone-boundary point k = (0, 0, 0.5) the level is fourfold, or nearly, so no one linear coefficient describes it.", "Spins at the conduction edge: the band's two branches lie within 1 meV of each other. Near the zone-boundary point k = (0, 0, 0.5) they have no splitting that is linear in k, or one with a coefficient under 0.05 eV Å.", "The remaining notes are on the crystal's structure and ground state.", "Its volume ends 6% smaller than in the measured structure from which it began. The calculation leaves out thermal and zero-point expansion."]}, "run_times": {"this_property": ["r²SCAN single point (48 atoms, 20 k-points): 42 s on 4 vCPUs (Intel Xeon).", "r²SCAN single point (48 atoms, 108 k-points): 23 s on 16 vCPUs (Intel Xeon).", "r²SCAN single point with band energies, 2 runs (48 atoms, 20 k-points): 15 s (bands at 30 k-points) and 21 s (bands at 69 k-points) on 16 vCPUs (Intel Xeon).", "r²SCAN+SOC single point with band energies (48 atoms, 20 k-points, with a search for the band edges over many further k-points): 3.2 min on 16 vCPUs (Intel Xeon).", "Together these used 71 vCPU-minutes."]}}